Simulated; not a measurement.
{"formula": "MnN4H8Cl2", "space_group": "C2/m", "property": "electric field gradients and quadrupole couplings", "method": {"name": "r²SCAN+rVV10", "program": "dft", "known_error": "In our tests on 74 crystals, none a known magnet or with a U, 83 quadrupole couplings lay typically 10% from the measured ones, but small ones can be far off, and in four salts with nearly degenerate d orbitals Fe's Mössbauer splittings were mostly 1.6 to 3 times too large."}, "notes": ["The gradients are for atoms at rest. Vzz is the tensor's principal value of largest size. A coupling is the size of eQVzz/h, for the isotope's tabulated quadrupole moment Q (Stone, IAEA, INDC(NDS)-0833, 2021). A site's number counts its element's sites in the structure's order.", "The gradients are those of the magnetic state, whose order, uneven filling of the orbitals or slight distortion can give a site a gradient or an asymmetry that the structure's symmetry forbids. Where it makes a site's atoms differ, the largest is given. An NQR line leaves out the hyperfine field of that order, which would split it.", "Our tests had no ²H, and no ¹⁴N in a molecule. Where water or a CH₃, NH₃ or NH₄ group turns, a measured coupling is an average, and can be far smaller.", "The remaining notes are on the crystal's structure and ground state.", "Without a U, the gap in r²SCAN+rVV10 of a compound with moments on an open d shell can be several times too narrow.", "r²SCAN+rVV10 can choose the wrong magnetic order, or give one to a crystal that really has none."], "caution": "Some of these results are doubtful; see the notes after them.", "structure": {"cell": {"a": 8.927, "b": 7.96, "c": 4.25, "beta": 107.17}, "sites": [["Mn", "2a", 0, 0, 0], ["N", "8j", 0.0518, 0.1982, 0.3979], ["H", "8j", 0.0531, 0.3151, 0.2993], ["H", "8j", 0.1607, 0.1749, 0.5547], ["Cl", "4i", 0.2896, 0, 0.0265]], "relaxed_in": "r²SCAN+rVV10", "starting_structure": "a measured one from the Crystallography Open Database"}, "values": {"sites": {"Mn": {"Vzz_1e21_V_per_m2": 4.53, "asymmetry": 0.16, "isotope": "55Mn", "quadrupole_coupling_size_MHz": 36.1, "highest_NQR_line_MHz": 10.8}, "N": {"Vzz_1e21_V_per_m2": -9.5, "asymmetry": 0.9, "isotope": "14N", "quadrupole_coupling_size_MHz": 4.69, "highest_NQR_line_MHz": 4.57}, "H1": {"Vzz_1e21_V_per_m2": 3.27, "asymmetry": 0.13, "isotope": "2H", "quadrupole_coupling_size_MHz": 0.226, "highest_NQR_line_MHz": 0.177}, "H2": {"Vzz_1e21_V_per_m2": 3.3, "asymmetry": 0.15, "isotope": "2H", "quadrupole_coupling_size_MHz": 0.228, "highest_NQR_line_MHz": 0.18}, "Cl": {"Vzz_1e21_V_per_m2": 4.32, "asymmetry": 0.22, "Vzz_axis": "towards a neighbouring Mn", "isotope": "35Cl", "quadrupole_coupling_size_MHz": 8.52, "highest_NQR_line_MHz": 4.3}}}, "ground_state": {"method": "r²SCAN+rVV10", "program": "dft", "energy_above_hull_meV_per_atom": 145, "magnetic_order": "antiferromagnetic"}, "notes_on_the_results": {"notes": ["By Löwdin's projections, Cl's p orbital along the axis of Vzz holds 1.86 electrons, and the two across it 1.92 each on average. These counts move charge from anions to cations, so they compare only between sites with like neighbours, and to about 0.03 electron. In our tests an imbalance of under 0.2 electron followed the gradient poorly.", "Where the asymmetry is near 1, Vzz's sign and axis say little."]}, "run_times": {"this_property": ["r²SCAN+rVV10 single point with electric field gradients (30 atoms, 160 k-points, spin-polarised): 37 s on 16 vCPUs (AMD EPYC).", "r²SCAN+rVV10 single point (30 atoms, 160 k-points, spin-polarised): 44 s on 16 vCPUs (AMD EPYC).", "Together these used 22 vCPU-minutes."]}}